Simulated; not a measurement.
{"material": "amorphous Sc₀.₆Y₀.₄O₀.₉₁N₀.₃₉ on GaN", "family": "amorphous insulators on GaN and silicon carbide", "design": {"channel": "GaN", "host": "Sc", "guest": "Y", "share": 0.4, "nitrogen": 0.3}, "what": "one periodic stack of amorphous Sc₀.₆Y₀.₄O₀.₉₁N₀.₃₉ and GaN(0001), with two interfaces", "formula": "Ga120Sc30Y20H18N142O51", "method": "Quenched from the melt with the learned potential PET-MAD, and partly relaxed in r²SCAN with the channel's inner planes held. The barriers use this stack's line-up, HSE06 edges for the channel, and dielectric-dependent PBE0 edges for the vibrating glass. The channel is two mirrored halves, whose backs are capped with hydrogen and face each other across a gap.", "check_against_measurements": {"summary": "Barriers for holes were compared with 18 photoemission values from three groups, mostly of simple oxides on GaN. A change of insulator within one group's values was 0.63 eV off, against 1.03 eV for predicting no change, but among the metal oxides alone it was hardly better than predicting no change. Barriers for electrons failed the same check (1.6 eV off, no better than no change), and oxynitrides, the interface's own dipole and the other properties are unchecked.", "properties": {"barrier for holes": {"bar": "missed, with an error in a change of 0.63 eV, where 0.5 was allowed and predicting no change gives 1.03", "least_change_taken_as_resolved": "0.65 eV"}}, "failed": {"barrier for electrons": "an error in a change of 1.63 eV, against a bar of 0.50 and 1.60 for predicting no change"}}, "known_limit": "Against 12 measured cases on GaN and SiC, ten of this method's conduction edges were within about 0.8 eV, as often high as low. MgO's was about 3 eV too low, and that of an oxide of Al and Ti 1.5 eV too high. So a change in the barrier for electrons between insulators was no better than predicting none.", "caveats": ["By our own rule, a cell is partly crystallised if its cations' strongest Bragg peak is over half a perfect crystal's. Glassy ones have 0.15 to 0.4 of it, and some lie between.", "The hybrid's gaps of these glasses can miss those of real films by about 2 eV either way. Silica's is 9.9 eV against a measured 8.9 (Afanas'ev and Stesmans, 2000), and MgO's barriers on GaN are 2.3 eV for holes and 0.1 for electrons, against a measured 1.2 and 2.8 (Supardan and colleagues, 2019)."], "quench_ps": 13.8, "partly_crystallised": false, "strongest_bragg_peak_of_the_cations": 0.235, "barriers_ev": {"electrons": 1.711, "holes": -0.853}, "r2scan_gap_at_one_k_point_ev": 1.298, "largest_force_left_ev_angstrom": 0.049, "structure_from_learned_potential": {"lattice_angstrom": [[9.567, 5.524, 0.0], [-9.567, 5.524, 0.0], [0.0, 0.0, 47.852]], "sites_fractional": [["Ga", 0.9978, 0.5001, 0.5869], ["Ga", 0.163, 0.8344, 0.5773], ["Ga", 0.001, 0.005, 0.586], ["Ga", 0.1605, 0.3326, 0.5876], ["Ga", 0.3305, 0.6716, 0.59], ["Ga", 0.3288, 0.1685, 0.5872], ["Ga", 0.4964, 0.4999, 0.5784], ["Ga", 0.6694, 0.8291, 0.5824], ["Ga", 0.4969, 0.0025, 0.59], ["Ga", 0.666, 0.3338, 0.5867], ["Ga", 0.8239, 0.6672, 0.5883], ["Ga", 0.8278, 0.1656, 0.5879], ["N", 0.1656, 0.667, 0.5727], ["N", 0.3315, 0.0032, 0.5727], ["N", 0.1666, 0.1712, 0.5726], ["N", 0.329, 0.5034, 0.5745], ["N", 0.5001, 0.8337, 0.5752], ["N", 0.4985, 0.3331, 0.5727], ["N", 0.6612, 0.6641, 0.5695], ["N", 0.8313, 0.9992, 0.5727], ["N", 0.661, 0.1657, 0.5731], ["N", 0.8316, 0.504, 0.5739], ["N", 0.9943, 0.833, 0.5728], ["N", 0.9966, 0.3328, 0.5729], ["Ga", 0.1663, 0.6642, 0.5313], ["Ga", 0.336, 0.0028, 0.5314], ["Ga", 0.1671, 0.1677, 0.5321], ["Ga", 0.3304, 0.5003, 0.5319], ["Ga", 0.4992, 0.8337, 0.5328], ["Ga", 0.5005, 0.3316, 0.5313], ["Ga", 0.6677, 0.6674, 0.5295], ["Ga", 0.8337, 0.0013, 0.5317], ["Ga", 0.6663, 0.1663, 0.5326], ["Ga", 0.8332, 0.5005, 0.5327], ["Ga", 0.9968, 0.8332, 0.5312], ["Ga", 0.9991, 0.3326, 0.5324], ["N", 0.0, 0.5, 0.5187], ["N", 0.1667, 0.8333, 0.5187], ["N", 0.0, 0.0, 0.5187], ["N", 0.1667, 0.3333, 0.5187], ["N", 0.3333, 0.6667, 0.5187], ["N", 0.3333, 0.1667, 0.5187], ["N", 0.5, 0.5, 0.5187], ["N", 0.6667, 0.8333, 0.5187], ["N", 0.5, 0.0, 0.5187], ["N", 0.6667, 0.3333, 0.5187], ["N", 0.8333, 0.6667, 0.5187], ["N", 0.8333, 0.1667, 0.5187], ["Ga", 0.0, 0.5, 0.4778], ["Ga", 0.1667, 0.8333, 0.4778], ["Ga", 0.0, 0.0, 0.4778], ["Ga", 0.1667, 0.3333, 0.4778], ["Ga", 0.3333, 0.6667, 0.4778], ["Ga", 0.3333, 0.1667, 0.4778], ["Ga", 0.5, 0.5, 0.4778], ["Ga", 0.6667, 0.8333, 0.4778], ["Ga", 0.5, 0.0, 0.4778], ["Ga", 0.6667, 0.3333, 0.4778], ["Ga", 0.8333, 0.6667, 0.4778], ["Ga", 0.8333, 0.1667, 0.4778], ["N", 0.1667, 0.6667, 0.4644], ["N", 0.3333, 1.0, 0.4644], ["N", 0.1667, 0.1667, 0.4644], ["N", 0.3333, 0.5, 0.4644], ["N", 0.5, 0.8333, 0.4644], ["N", 0.5, 0.3333, 0.4644], ["N", 0.6667, 0.6667, 0.4644], ["N", 0.8333, 1.0, 0.4644], ["N", 0.6667, 0.1667, 0.4644], ["N", 0.8333, 0.5, 0.4644], ["N", 0.0, 0.8333, 0.4644], ["N", 1.0, 0.3333, 0.4644], ["Ga", 0.1667, 0.6667, 0.4235], ["Ga", 0.3333, 1.0, 0.4235], ["Ga", 0.1667, 0.1667, 0.4235], ["Ga", 0.3333, 0.5, 0.4235], ["Ga", 0.5, 0.8333, 0.4235], ["Ga", 0.5, 0.3333, 0.4235], ["Ga", 0.6667, 0.6667, 0.4235], ["Ga", 0.8333, 1.0, 0.4235], ["Ga", 0.6667, 0.1667, 0.4235], ["Ga", 0.8333, 0.5, 0.4235], ["Ga", 0.0, 0.8333, 0.4235], ["Ga", 1.0, 0.3333, 0.4235], ["N", 0.0, 0.5, 0.4101], ["N", 0.1667, 0.8333, 0.4101], ["N", 0.0, 0.0, 0.4101], ["N", 0.1667, 0.3333, 0.4101], ["N", 0.3333, 0.6667, 0.4101], ["N", 0.3333, 0.1667, 0.4101], ["N", 0.5, 0.5, 0.4101], ["N", 0.6667, 0.8333, 0.4101], ["N", 0.5, 0.0, 0.4101], ["N", 0.6667, 0.3333, 0.4101], ["N", 0.8333, 0.6667, 0.4101], ["N", 0.8333, 0.1667, 0.4101], ["Ga", 0.0, 0.5, 0.3692], ["Ga", 0.1667, 0.8333, 0.3692], ["Ga", 0.0, 0.0, 0.3692], ["Ga", 0.1667, 0.3333, 0.3692], ["Ga", 0.3333, 0.6667, 0.3692], ["Ga", 0.3333, 0.1667, 0.3692], ["Ga", 0.5, 0.5, 0.3692], ["Ga", 0.6667, 0.8333, 0.3692], ["Ga", 0.5, 0.0, 0.3692], ["Ga", 0.6667, 0.3333, 0.3692], ["Ga", 0.8333, 0.6667, 0.3692], ["Ga", 0.8333, 0.1667, 0.3692], ["N", 0.1667, 0.6667, 0.3559], ["N", 0.3333, 1.0, 0.3559], ["N", 0.1667, 0.1667, 0.3559], ["N", 0.3333, 0.5, 0.3559], ["N", 0.5, 0.8333, 0.3559], ["N", 0.5, 0.3333, 0.3559], ["N", 0.6667, 0.6667, 0.3559], ["N", 0.8333, 1.0, 0.3559], ["N", 0.6667, 0.1667, 0.3559], ["N", 0.8333, 0.5, 0.3559], ["N", 0.0, 0.8333, 0.3559], ["N", 1.0, 0.3333, 0.3559], ["H", 0.3333, 1.0, 0.3345], ["H", 0.1667, 0.1667, 0.3345], ["H", 0.3333, 0.5, 0.3345], ["H", 0.5, 0.8333, 0.3345], ["H", 0.6667, 0.6667, 0.3345], ["H", 0.6667, 0.1667, 0.3345], ["H", 0.8333, 0.5, 0.3345], ["H", 0.0, 0.8333, 0.3345], ["H", 1.0, 0.3333, 0.3345], ["Ga", 0.0051, 0.506, 0.0015], ["Ga", 0.1687, 0.8365, 0.0017], ["Ga", 0.9976, 0.9966, 0.9962], ["Ga", 0.1677, 0.334, 0.0075], ["Ga", 0.335, 0.6717, 0.9997], ["Ga", 0.3376, 0.1668, 0.9964], ["Ga", 0.497, 0.499, 0.9979], ["Ga", 0.6663, 0.8366, 0.9993], ["Ga", 0.5028, 0.0053, 0.0002], ["Ga", 0.6691, 0.335, 0.9987], ["Ga", 0.8344, 0.6679, 0.0082], ["Ga", 0.84, 0.1717, 0.9973], ["N", 0.1697, 0.6707, 0.0146], ["N", 0.3356, 0.0037, 0.0136], ["N", 0.1668, 0.1643, 0.0119], ["N", 0.3344, 0.5036, 0.0137], ["N", 0.5021, 0.8367, 0.0133], ["N", 0.5016, 0.3354, 0.0121], ["N", 0.6648, 0.6673, 0.0123], ["N", 0.8353, 0.0015, 0.0122], ["N", 0.6736, 0.1717, 0.013], ["N", 0.8338, 0.5001, 0.014], ["N", 0.0003, 0.8366, 0.0143], ["N", 0.0015, 0.3366, 0.0142], ["Ga", 0.1677, 0.6674, 0.0547], ["Ga", 0.3347, 0.0013, 0.0541], ["Ga", 0.167, 0.1639, 0.0541], ["Ga", 0.3351, 0.5023, 0.055], ["Ga", 0.5004, 0.8344, 0.0541], ["Ga", 0.5, 0.333, 0.0532], ["Ga", 0.6642, 0.6669, 0.0547], ["Ga", 0.834, 0.0007, 0.0532], ["Ga", 0.6678, 0.1673, 0.0537], ["Ga", 0.8327, 0.4975, 0.0553], ["Ga", 0.002, 0.836, 0.0553], ["Ga", 0.998, 0.3327, 0.0552], ["N", 0.0, 0.5, 0.0676], ["N", 0.1667, 0.8333, 0.0676], ["N", 0.0, 0.0, 0.0676], ["N", 0.1667, 0.3333, 0.0676], ["N", 0.3333, 0.6667, 0.0676], ["N", 0.3333, 0.1667, 0.0676], ["N", 0.5, 0.5, 0.0676], ["N", 0.6667, 0.8333, 0.0676], ["N", 0.5, 0.0, 0.0676], ["N", 0.6667, 0.3333, 0.0676], ["N", 0.8333, 0.6667, 0.0676], ["N", 0.8333, 0.1667, 0.0676], ["Ga", 0.0, 0.5, 0.1085], ["Ga", 0.1667, 0.8333, 0.1085], ["Ga", 0.0, 0.0, 0.1085], ["Ga", 0.1667, 0.3333, 0.1085], ["Ga", 0.3333, 0.6667, 0.1085], ["Ga", 0.3333, 0.1667, 0.1085], ["Ga", 0.5, 0.5, 0.1085], ["Ga", 0.6667, 0.8333, 0.1085], ["Ga", 0.5, 0.0, 0.1085], ["Ga", 0.6667, 0.3333, 0.1085], ["Ga", 0.8333, 0.6667, 0.1085], ["Ga", 0.8333, 0.1667, 0.1085], ["N", 0.1667, 0.6667, 0.1219], ["N", 0.3333, 1.0, 0.1219], ["N", 0.1667, 0.1667, 0.1219], ["N", 0.3333, 0.5, 0.1219], ["N", 0.5, 0.8333, 0.1219], ["N", 0.5, 0.3333, 0.1219], ["N", 0.6667, 0.6667, 0.1219], ["N", 0.8333, 1.0, 0.1219], ["N", 0.6667, 0.1667, 0.1219], ["N", 0.8333, 0.5, 0.1219], ["N", 0.0, 0.8333, 0.1219], ["N", 1.0, 0.3333, 0.1219], ["Ga", 0.1667, 0.6667, 0.1628], ["Ga", 0.3333, 1.0, 0.1628], ["Ga", 0.1667, 0.1667, 0.1628], ["Ga", 0.3333, 0.5, 0.1628], ["Ga", 0.5, 0.8333, 0.1628], ["Ga", 0.5, 0.3333, 0.1628], ["Ga", 0.6667, 0.6667, 0.1628], ["Ga", 0.8333, 1.0, 0.1628], ["Ga", 0.6667, 0.1667, 0.1628], ["Ga", 0.8333, 0.5, 0.1628], ["Ga", 0.0, 0.8333, 0.1628], ["Ga", 1.0, 0.3333, 0.1628], ["N", 0.0, 0.5, 0.1762], ["N", 0.1667, 0.8333, 0.1762], ["N", 0.0, 0.0, 0.1762], ["N", 0.1667, 0.3333, 0.1762], ["N", 0.3333, 0.6667, 0.1762], ["N", 0.3333, 0.1667, 0.1762], ["N", 0.5, 0.5, 0.1762], ["N", 0.6667, 0.8333, 0.1762], ["N", 0.5, 0.0, 0.1762], ["N", 0.6667, 0.3333, 0.1762], ["N", 0.8333, 0.6667, 0.1762], ["N", 0.8333, 0.1667, 0.1762], ["Ga", 0.0, 0.5, 0.2171], ["Ga", 0.1667, 0.8333, 0.2171], ["Ga", 0.0, 0.0, 0.2171], ["Ga", 0.1667, 0.3333, 0.2171], ["Ga", 0.3333, 0.6667, 0.2171], ["Ga", 0.3333, 0.1667, 0.2171], ["Ga", 0.5, 0.5, 0.2171], ["Ga", 0.6667, 0.8333, 0.2171], ["Ga", 0.5, 0.0, 0.2171], ["Ga", 0.6667, 0.3333, 0.2171], ["Ga", 0.8333, 0.6667, 0.2171], ["Ga", 0.8333, 0.1667, 0.2171], ["N", 0.1667, 0.6667, 0.2305], ["N", 0.3333, 1.0, 0.2305], ["N", 0.1667, 0.1667, 0.2305], ["N", 0.3333, 0.5, 0.2305], ["N", 0.5, 0.8333, 0.2305], ["N", 0.5, 0.3333, 0.2305], ["N", 0.6667, 0.6667, 0.2305], ["N", 0.8333, 1.0, 0.2305], ["N", 0.6667, 0.1667, 0.2305], ["N", 0.8333, 0.5, 0.2305], ["N", 0.0, 0.8333, 0.2305], ["N", 1.0, 0.3333, 0.2305], ["H", 0.3333, 1.0, 0.2518], ["H", 0.1667, 0.1667, 0.2518], ["H", 0.3333, 0.5, 0.2518], ["H", 0.5, 0.8333, 0.2518], ["H", 0.6667, 0.6667, 0.2518], ["H", 0.6667, 0.1667, 0.2518], ["H", 0.8333, 0.5, 0.2518], ["H", 0.0, 0.8333, 0.2518], ["H", 1.0, 0.3333, 0.2518], ["O", 0.5257, 0.033, 0.9621], ["O", 0.0055, 0.4972, 0.6251], ["Sc", 0.3496, 0.3458, 0.821], ["O", 0.0079, 0.5202, 0.9638], ["N", 0.1633, 0.6161, 0.7835], ["Y", 0.3499, 0.6782, 0.7072], ["Sc", 0.2554, 0.878, 0.7597], ["O", 0.5241, 0.3465, 0.7353], ["N", 0.3045, 0.1524, 0.836], ["O", 0.2002, 0.8237, 0.847], ["Sc", 0.3741, 0.8808, 0.878], ["N", 0.4887, 0.6371, 0.7392], ["O", 0.3789, 0.8422, 0.7364], ["N", 0.6357, 0.6407, 0.9073], ["Sc", 0.7956, 0.1862, 0.7696], ["Y", 0.4825, 0.1292, 0.8219], ["Sc", 0.8453, 0.9732, 0.8298], ["Sc", 0.2975, 0.3099, 0.6533], ["O", 0.6562, 0.8308, 0.9598], ["O", 0.1428, 0.1709, 0.6765], ["O", 0.2997, 0.6762, 0.6275], ["O", 0.4994, 0.3021, 0.9067], ["O", 0.5188, 0.8855, 0.9089], ["O", 0.2113, 0.861, 0.907], ["O", 0.68, 0.6391, 0.6902], ["N", 0.1886, 0.3375, 0.8445], ["Sc", 0.8445, 0.339, 0.6454], ["N", 0.302, 0.4699, 0.6806], ["Y", 0.6129, 0.4828, 0.8792], ["N", 0.9823, 0.3248, 0.6762], ["Y", 0.4833, 0.4728, 0.7079], ["N", 0.8975, 0.1308, 0.8003], ["Y", 0.6933, 0.5225, 0.654], ["O", 0.1693, 0.3424, 0.6264], ["Sc", 0.4908, 0.1759, 0.6487], ["N", 0.8222, 0.1607, 0.6264], ["Y", 0.4991, 0.0399, 0.713], ["O", 0.3351, 0.6867, 0.9619], ["O", 0.5182, 0.2902, 0.7896], ["Y", 0.6464, 0.992, 0.652], ["O", 0.804, 0.571, 0.8551], ["Sc", 0.5341, 0.1933, 0.9374], ["O", 0.0311, 0.5374, 0.9049], ["Y", 0.2013, 0.5025, 0.8734], ["Sc", 0.9758, 0.1523, 0.6508], ["Sc", 0.7485, 0.6162, 0.8174], ["N", 0.1178, 0.9939, 0.7767], ["Y", 0.019, 0.6624, 0.8694], ["N", 0.3446, 0.9393, 0.7989], ["O", 0.6688, 0.1965, 0.739], ["Y", 0.1701, 0.6862, 0.9384], ["O", 0.7248, 0.778, 0.8114], ["O", 0.9579, 0.7189, 0.8062], ["Y", 0.9365, 0.7925, 0.7633], ["Y", 0.7988, 0.8033, 0.9322], ["O", 0.6765, 0.8897, 0.8547], ["O", 0.7135, 0.5899, 0.7744], ["O", 0.4881, 0.3522, 0.6689], ["O", 0.8159, 0.9907, 0.9134], ["Sc", 0.8251, 0.3091, 0.7058], ["O", 0.3353, 0.056, 0.7361], ["N", 0.9499, 0.2588, 0.7397], ["O", 0.7949, 0.8688, 0.7495], ["Y", 0.7083, 0.8328, 0.7062], ["Sc", 0.0191, 0.4688, 0.7523], ["Y", 0.4705, 0.6731, 0.929], ["Sc", 0.3601, 0.2193, 0.7583], ["Sc", 0.986, 0.5505, 0.8074], ["O", 0.54, 0.8729, 0.691], ["N", 0.3659, 0.7085, 0.8577], ["N", 0.9951, 0.9737, 0.9568], ["N", 0.0517, 0.826, 0.6702], ["O", 0.1774, 0.663, 0.6799], ["N", 0.8697, 0.1867, 0.9582], ["Y", 0.1372, 0.1396, 0.866], ["Sc", 0.6987, 0.0414, 0.8797], ["O", 0.6875, 0.3465, 0.9597], ["O", 0.0727, 0.7967, 0.7299], ["O", 0.3454, 0.1938, 0.6249], ["N", 0.345, 0.1623, 0.9571], ["O", 0.6594, 0.176, 0.6765], ["Y", 0.868, 0.3652, 0.9348], ["Sc", 0.6246, 0.7216, 0.7712], ["O", 0.4512, 0.6899, 0.7993], ["N", 0.7687, 0.6964, 0.6231], ["O", 0.1948, 0.5018, 0.7331], ["O", 0.898, 0.1472, 0.8607], ["Sc", 0.5341, 0.7092, 0.8392], ["N", 0.8441, 0.3785, 0.7853], ["Sc", 0.1826, 0.9926, 0.9379], ["O", 0.8388, 0.4786, 0.6752], ["Sc", 0.1251, 0.3206, 0.7062], ["O", 0.2773, 0.3526, 0.7817], ["O", 0.3508, 0.0275, 0.6786], ["O", 0.2112, 0.2201, 0.7303], ["Sc", 0.9097, 0.8595, 0.6482], ["O", 0.5369, 0.0497, 0.8604], ["O", 0.153, 0.8358, 0.9637], ["Sc", 0.6685, 0.0139, 0.9405], ["Sc", 0.6845, 0.3932, 0.7612], ["Y", 0.3579, 0.3414, 0.9306], ["O", 0.6667, 0.3394, 0.6258], ["Y", 0.0629, 0.161, 0.7681], ["Sc", 0.2958, 0.7494, 0.817], ["O", 0.0042, 0.9522, 0.8436], ["N", 0.4661, 0.9974, 0.6283], ["O", 0.8843, 0.4928, 0.7289], ["O", 0.4728, 0.5078, 0.9608], ["Sc", 0.1562, 0.947, 0.8176], ["Sc", 0.9876, 0.2935, 0.831], ["Sc", 0.9858, 0.1238, 0.9348], ["Y", 0.2496, 0.8397, 0.6499], ["Sc", 0.1663, 0.5017, 0.652], ["O", 0.0161, 0.0242, 0.6236], ["Sc", 0.9986, 0.6566, 0.695], ["Sc", 0.3153, 0.5535, 0.7686], ["N", 0.827, 0.964, 0.67], ["Y", 0.171, 0.0134, 0.7022], ["O", 0.1587, 0.1518, 0.9126], ["O", 0.2845, 0.4837, 0.9139], ["O", 0.6925, 0.1756, 0.9139], ["O", 0.5365, 0.5184, 0.8379], ["N", 0.0355, 0.4994, 0.8441]]}, "structure_after_r2scan": {"lattice_angstrom": [[9.567, 5.524, 0.0], [-9.567, 5.524, 0.0], [0.0, 0.0, 47.852]], "sites_fractional": [["Ga", 0.0, 0.4992, 0.5873], ["Ga", 0.1647, 0.8333, 0.5779], ["Ga", 0.0029, 0.0063, 0.5863], ["Ga", 0.1626, 0.3326, 0.588], ["Ga", 0.3345, 0.6726, 0.5902], ["Ga", 0.3315, 0.1679, 0.5875], ["Ga", 0.4984, 0.4991, 0.5787], ["Ga", 0.6795, 0.818, 0.5883], ["Ga", 0.5008, 0.0001, 0.5906], ["Ga", 0.6676, 0.3324, 0.5869], ["Ga", 0.8222, 0.6682, 0.5873], ["Ga", 0.8289, 0.1622, 0.5884], ["N", 0.1675, 0.6664, 0.5727], ["N", 0.3334, 0.0017, 0.573], ["N", 0.1692, 0.1714, 0.5728], ["N", 0.3306, 0.5026, 0.5744], ["N", 0.5081, 0.8318, 0.5763], ["N", 0.5003, 0.332, 0.5726], ["N", 0.6617, 0.6598, 0.5682], ["N", 0.8313, 0.9948, 0.5733], ["N", 0.6634, 0.1653, 0.5732], ["N", 0.8338, 0.5046, 0.5742], ["N", 0.9964, 0.8333, 0.5731], ["N", 0.9983, 0.332, 0.5731], ["Ga", 0.1666, 0.6641, 0.5317], ["Ga", 0.3365, 0.0027, 0.5319], ["Ga", 0.1671, 0.1678, 0.5325], ["Ga", 0.3306, 0.5004, 0.5323], ["Ga", 0.5022, 0.8335, 0.5343], ["Ga", 0.5007, 0.3317, 0.5316], ["Ga", 0.6672, 0.6679, 0.5294], ["Ga", 0.8322, 0.9995, 0.5328], ["Ga", 0.6665, 0.1659, 0.533], ["Ga", 0.8333, 0.5007, 0.5331], ["Ga", 0.9972, 0.8334, 0.5316], ["Ga", 0.9991, 0.3321, 0.5328], ["N", 0.0, 0.5, 0.5187], ["N", 0.1667, 0.8333, 0.5187], ["N", 0.0, 0.0, 0.5187], ["N", 0.1667, 0.3333, 0.5187], ["N", 0.3333, 0.6667, 0.5187], ["N", 0.3333, 0.1667, 0.5187], ["N", 0.5, 0.5, 0.5187], ["N", 0.6667, 0.8333, 0.5187], ["N", 0.5, 0.0, 0.5187], ["N", 0.6667, 0.3333, 0.5187], ["N", 0.8333, 0.6667, 0.5187], ["N", 0.8333, 0.1667, 0.5187], ["Ga", 0.0, 0.5, 0.4778], ["Ga", 0.1667, 0.8333, 0.4778], ["Ga", 0.0, 0.0, 0.4778], ["Ga", 0.1667, 0.3333, 0.4778], ["Ga", 0.3333, 0.6667, 0.4778], ["Ga", 0.3333, 0.1667, 0.4778], ["Ga", 0.5, 0.5, 0.4778], ["Ga", 0.6667, 0.8333, 0.4778], ["Ga", 0.5, 0.0, 0.4778], ["Ga", 0.6667, 0.3333, 0.4778], ["Ga", 0.8333, 0.6667, 0.4778], ["Ga", 0.8333, 0.1667, 0.4778], ["N", 0.1667, 0.6667, 0.4644], ["N", 0.3333, 1.0, 0.4644], ["N", 0.1667, 0.1667, 0.4644], ["N", 0.3333, 0.5, 0.4644], ["N", 0.5, 0.8333, 0.4644], ["N", 0.5, 0.3333, 0.4644], ["N", 0.6667, 0.6667, 0.4644], ["N", 0.8333, 1.0, 0.4644], ["N", 0.6667, 0.1667, 0.4644], ["N", 0.8333, 0.5, 0.4644], ["N", 0.0, 0.8333, 0.4644], ["N", 1.0, 0.3333, 0.4644], ["Ga", 0.1667, 0.6667, 0.4235], ["Ga", 0.3333, 1.0, 0.4235], ["Ga", 0.1667, 0.1667, 0.4235], ["Ga", 0.3333, 0.5, 0.4235], ["Ga", 0.5, 0.8333, 0.4235], ["Ga", 0.5, 0.3333, 0.4235], ["Ga", 0.6667, 0.6667, 0.4235], ["Ga", 0.8333, 1.0, 0.4235], ["Ga", 0.6667, 0.1667, 0.4235], ["Ga", 0.8333, 0.5, 0.4235], ["Ga", 0.0, 0.8333, 0.4235], ["Ga", 1.0, 0.3333, 0.4235], ["N", 0.0, 0.5, 0.4101], ["N", 0.1667, 0.8333, 0.4101], ["N", 0.0, 0.0, 0.4101], ["N", 0.1667, 0.3333, 0.4101], ["N", 0.3333, 0.6667, 0.4101], ["N", 0.3333, 0.1667, 0.4101], ["N", 0.5, 0.5, 0.4101], ["N", 0.6667, 0.8333, 0.4101], ["N", 0.5, 0.0, 0.4101], ["N", 0.6667, 0.3333, 0.4101], ["N", 0.8333, 0.6667, 0.4101], ["N", 0.8333, 0.1667, 0.4101], ["Ga", 0.0, 0.5, 0.3692], ["Ga", 0.1667, 0.8333, 0.3692], ["Ga", 0.0, 0.0, 0.3692], ["Ga", 0.1667, 0.3333, 0.3692], ["Ga", 0.3333, 0.6667, 0.3692], ["Ga", 0.3333, 0.1667, 0.3692], ["Ga", 0.5, 0.5, 0.3692], ["Ga", 0.6667, 0.8333, 0.3692], ["Ga", 0.5, 0.0, 0.3692], ["Ga", 0.6667, 0.3333, 0.3692], ["Ga", 0.8333, 0.6667, 0.3692], ["Ga", 0.8333, 0.1667, 0.3692], ["N", 0.1667, 0.6667, 0.3559], ["N", 0.3333, 1.0, 0.3559], ["N", 0.1667, 0.1667, 0.3559], ["N", 0.3333, 0.5, 0.3559], ["N", 0.5, 0.8333, 0.3559], ["N", 0.5, 0.3333, 0.3559], ["N", 0.6667, 0.6667, 0.3559], ["N", 0.8333, 1.0, 0.3559], ["N", 0.6667, 0.1667, 0.3559], ["N", 0.8333, 0.5, 0.3559], ["N", 0.0, 0.8333, 0.3559], ["N", 1.0, 0.3333, 0.3559], ["H", 0.3333, 1.0, 0.3345], ["H", 0.1667, 0.1667, 0.3345], ["H", 0.3333, 0.5, 0.3345], ["H", 0.5, 0.8333, 0.3345], ["H", 0.6667, 0.6667, 0.3345], ["H", 0.6667, 0.1667, 0.3345], ["H", 0.8333, 0.5, 0.3345], ["H", 0.0, 0.8333, 0.3345], ["H", 1.0, 0.3333, 0.3345], ["Ga", 0.0039, 0.5044, 0.0013], ["Ga", 0.1686, 0.8344, 0.0015], ["Ga", 0.9955, 0.9928, 0.9958], ["Ga", 0.1672, 0.3334, 0.0068], ["Ga", 0.3345, 0.6698, 0.9998], ["Ga", 0.3367, 0.164, 0.9963], ["Ga", 0.4948, 0.4957, 0.9981], ["Ga", 0.6655, 0.8336, 0.9986], ["Ga", 0.5024, 0.003, 0.0002], ["Ga", 0.6681, 0.3329, 0.9985], ["Ga", 0.8349, 0.6669, 0.0077], ["Ga", 0.8393, 0.169, 0.997], ["N", 0.1691, 0.6687, 0.0146], ["N", 0.3355, 0.0014, 0.0138], ["N", 0.1657, 0.163, 0.0116], ["N", 0.3337, 0.5023, 0.0142], ["N", 0.5024, 0.8349, 0.0133], ["N", 0.5009, 0.333, 0.0123], ["N", 0.6644, 0.6649, 0.0123], ["N", 0.834, 0.9985, 0.0121], ["N", 0.6731, 0.1702, 0.0131], ["N", 0.8327, 0.4986, 0.014], ["N", 0.0007, 0.8348, 0.0144], ["N", 0.0009, 0.3354, 0.0141], ["Ga", 0.1676, 0.6673, 0.0546], ["Ga", 0.3346, 0.001, 0.054], ["Ga", 0.1668, 0.1638, 0.0536], ["Ga", 0.3346, 0.502, 0.0548], ["Ga", 0.5005, 0.8343, 0.0538], ["Ga", 0.4999, 0.3326, 0.053], ["Ga", 0.6641, 0.6667, 0.0543], ["Ga", 0.8337, 0.0002, 0.0529], ["Ga", 0.6679, 0.1671, 0.0534], ["Ga", 0.8324, 0.4974, 0.055], ["Ga", 0.002, 0.8359, 0.055], ["Ga", 0.9981, 0.3327, 0.0548], ["N", 0.0, 0.5, 0.0676], ["N", 0.1667, 0.8333, 0.0676], ["N", 0.0, 0.0, 0.0676], ["N", 0.1667, 0.3333, 0.0676], ["N", 0.3333, 0.6667, 0.0676], ["N", 0.3333, 0.1667, 0.0676], ["N", 0.5, 0.5, 0.0676], ["N", 0.6667, 0.8333, 0.0676], ["N", 0.5, 0.0, 0.0676], ["N", 0.6667, 0.3333, 0.0676], ["N", 0.8333, 0.6667, 0.0676], ["N", 0.8333, 0.1667, 0.0676], ["Ga", 0.0, 0.5, 0.1085], ["Ga", 0.1667, 0.8333, 0.1085], ["Ga", 0.0, 0.0, 0.1085], ["Ga", 0.1667, 0.3333, 0.1085], ["Ga", 0.3333, 0.6667, 0.1085], ["Ga", 0.3333, 0.1667, 0.1085], ["Ga", 0.5, 0.5, 0.1085], ["Ga", 0.6667, 0.8333, 0.1085], ["Ga", 0.5, 0.0, 0.1085], ["Ga", 0.6667, 0.3333, 0.1085], ["Ga", 0.8333, 0.6667, 0.1085], ["Ga", 0.8333, 0.1667, 0.1085], ["N", 0.1667, 0.6667, 0.1219], ["N", 0.3333, 1.0, 0.1219], ["N", 0.1667, 0.1667, 0.1219], ["N", 0.3333, 0.5, 0.1219], ["N", 0.5, 0.8333, 0.1219], ["N", 0.5, 0.3333, 0.1219], ["N", 0.6667, 0.6667, 0.1219], ["N", 0.8333, 1.0, 0.1219], ["N", 0.6667, 0.1667, 0.1219], ["N", 0.8333, 0.5, 0.1219], ["N", 0.0, 0.8333, 0.1219], ["N", 1.0, 0.3333, 0.1219], ["Ga", 0.1667, 0.6667, 0.1628], ["Ga", 0.3333, 1.0, 0.1628], ["Ga", 0.1667, 0.1667, 0.1628], ["Ga", 0.3333, 0.5, 0.1628], ["Ga", 0.5, 0.8333, 0.1628], ["Ga", 0.5, 0.3333, 0.1628], ["Ga", 0.6667, 0.6667, 0.1628], ["Ga", 0.8333, 1.0, 0.1628], ["Ga", 0.6667, 0.1667, 0.1628], ["Ga", 0.8333, 0.5, 0.1628], ["Ga", 0.0, 0.8333, 0.1628], ["Ga", 1.0, 0.3333, 0.1628], ["N", 0.0, 0.5, 0.1762], ["N", 0.1667, 0.8333, 0.1762], ["N", 0.0, 0.0, 0.1762], ["N", 0.1667, 0.3333, 0.1762], ["N", 0.3333, 0.6667, 0.1762], ["N", 0.3333, 0.1667, 0.1762], ["N", 0.5, 0.5, 0.1762], ["N", 0.6667, 0.8333, 0.1762], ["N", 0.5, 0.0, 0.1762], ["N", 0.6667, 0.3333, 0.1762], ["N", 0.8333, 0.6667, 0.1762], ["N", 0.8333, 0.1667, 0.1762], ["Ga", 0.0, 0.5, 0.2171], ["Ga", 0.1667, 0.8333, 0.2171], ["Ga", 0.0, 0.0, 0.2171], ["Ga", 0.1667, 0.3333, 0.2171], ["Ga", 0.3333, 0.6667, 0.2171], ["Ga", 0.3333, 0.1667, 0.2171], ["Ga", 0.5, 0.5, 0.2171], ["Ga", 0.6667, 0.8333, 0.2171], ["Ga", 0.5, 0.0, 0.2171], ["Ga", 0.6667, 0.3333, 0.2171], ["Ga", 0.8333, 0.6667, 0.2171], ["Ga", 0.8333, 0.1667, 0.2171], ["N", 0.1667, 0.6667, 0.2305], ["N", 0.3333, 1.0, 0.2305], ["N", 0.1667, 0.1667, 0.2305], ["N", 0.3333, 0.5, 0.2305], ["N", 0.5, 0.8333, 0.2305], ["N", 0.5, 0.3333, 0.2305], ["N", 0.6667, 0.6667, 0.2305], ["N", 0.8333, 1.0, 0.2305], ["N", 0.6667, 0.1667, 0.2305], ["N", 0.8333, 0.5, 0.2305], ["N", 0.0, 0.8333, 0.2305], ["N", 1.0, 0.3333, 0.2305], ["H", 0.3333, 1.0, 0.2518], ["H", 0.1667, 0.1667, 0.2518], ["H", 0.3333, 0.5, 0.2518], ["H", 0.5, 0.8333, 0.2518], ["H", 0.6667, 0.6667, 0.2518], ["H", 0.6667, 0.1667, 0.2518], ["H", 0.8333, 0.5, 0.2518], ["H", 0.0, 0.8333, 0.2518], ["H", 1.0, 0.3333, 0.2518], ["O", 0.5242, 0.0261, 0.9624], ["O", 0.0052, 0.497, 0.6253], ["Sc", 0.3426, 0.3319, 0.8211], ["O", 0.0007, 0.5166, 0.9638], ["N", 0.161, 0.5998, 0.7844], ["Y", 0.3509, 0.6779, 0.7085], ["Sc", 0.2506, 0.8817, 0.7596], ["O", 0.5207, 0.3464, 0.735], ["N", 0.2972, 0.1386, 0.8362], ["O", 0.1932, 0.805, 0.8473], ["Sc", 0.3655, 0.8676, 0.8772], ["N", 0.4915, 0.6356, 0.7392], ["O", 0.3717, 0.8414, 0.736], ["N", 0.6227, 0.6215, 0.9085], ["Sc", 0.7945, 0.1807, 0.7695], ["Y", 0.4746, 0.1161, 0.8216], ["Sc", 0.8393, 0.9595, 0.8308], ["Sc", 0.3017, 0.3132, 0.6536], ["O", 0.6533, 0.821, 0.9595], ["O", 0.1479, 0.1723, 0.6763], ["O", 0.2996, 0.6767, 0.6273], ["O", 0.4901, 0.2875, 0.9069], ["O", 0.5139, 0.8757, 0.9091], ["O", 0.2072, 0.8543, 0.9074], ["O", 0.6886, 0.6489, 0.6886], ["N", 0.1827, 0.3237, 0.8447], ["Sc", 0.8459, 0.3408, 0.6462], ["N", 0.3055, 0.4703, 0.6807], ["Y", 0.6018, 0.4671, 0.8793], ["N", 0.9847, 0.3273, 0.6764], ["Y", 0.4943, 0.48, 0.7072], ["N", 0.8895, 0.1172, 0.8005], ["Y", 0.6973, 0.53, 0.6527], ["O", 0.1718, 0.343, 0.6267], ["Sc", 0.494, 0.1782, 0.6493], ["N", 0.8238, 0.1602, 0.6268], ["Y", 0.4959, 0.0388, 0.7135], ["O", 0.3311, 0.68, 0.9622], ["O", 0.5122, 0.2788, 0.7895], ["Y", 0.6488, 0.9944, 0.6531], ["O", 0.7935, 0.5592, 0.8564], ["Sc", 0.5303, 0.1854, 0.9374], ["O", 0.0216, 0.5297, 0.9058], ["Y", 0.1938, 0.489, 0.8732], ["Sc", 0.9806, 0.1563, 0.6513], ["Sc", 0.7421, 0.6028, 0.818], ["N", 0.108, 0.9726, 0.7777], ["Y", 0.0077, 0.6457, 0.8693], ["N", 0.3359, 0.9257, 0.7994], ["O", 0.6673, 0.1955, 0.7392], ["Y", 0.1666, 0.6789, 0.9382], ["O", 0.7205, 0.7656, 0.8123], ["O", 0.9512, 0.7021, 0.8075], ["Y", 0.9305, 0.7729, 0.7633], ["Y", 0.7923, 0.7909, 0.9306], ["O", 0.6688, 0.8763, 0.8553], ["O", 0.7072, 0.5791, 0.7749], ["O", 0.4978, 0.3618, 0.668], ["O", 0.8091, 0.9791, 0.9132], ["Sc", 0.8254, 0.3055, 0.7065], ["O", 0.3328, 0.057, 0.7361], ["N", 0.9454, 0.2519, 0.7391], ["O", 0.7988, 0.8621, 0.7503], ["Y", 0.7125, 0.8374, 0.7072], ["Sc", 0.0191, 0.4629, 0.7525], ["Y", 0.463, 0.6618, 0.9289], ["Sc", 0.3574, 0.2223, 0.7579], ["Sc", 0.9842, 0.5377, 0.8081], ["O", 0.5424, 0.8737, 0.6917], ["N", 0.3603, 0.6933, 0.858], ["N", 0.9866, 0.9592, 0.9568], ["N", 0.0479, 0.82, 0.668], ["O", 0.1797, 0.6628, 0.6802], ["N", 0.8706, 0.1803, 0.9583], ["Y", 0.1331, 0.1258, 0.8663], ["Sc", 0.6914, 0.0292, 0.8793], ["O", 0.684, 0.3411, 0.9598], ["O", 0.0691, 0.7958, 0.7285], ["O", 0.3506, 0.1978, 0.6248], ["N", 0.3413, 0.1551, 0.9573], ["O", 0.6601, 0.1768, 0.6766], ["Y", 0.8638, 0.3574, 0.9348], ["Sc", 0.6252, 0.7161, 0.7719], ["O", 0.4484, 0.6801, 0.7992], ["N", 0.7498, 0.7149, 0.6201], ["O", 0.1955, 0.4948, 0.7335], ["O", 0.8915, 0.1315, 0.8609], ["Sc", 0.5288, 0.6956, 0.8393], ["N", 0.8439, 0.372, 0.7849], ["Sc", 0.1786, 0.9842, 0.9378], ["O", 0.8353, 0.4799, 0.6747], ["Sc", 0.1241, 0.3154, 0.7073], ["O", 0.2714, 0.3372, 0.7813], ["O", 0.3513, 0.0292, 0.6785], ["O", 0.1931, 0.1994, 0.7307], ["Sc", 0.9066, 0.8625, 0.6488], ["O", 0.5286, 0.0359, 0.8599], ["O", 0.1529, 0.8301, 0.9639], ["Sc", 0.6608, 0.0017, 0.9397], ["Sc", 0.6791, 0.3829, 0.7616], ["Y", 0.3516, 0.3329, 0.9304], ["O", 0.6703, 0.3441, 0.6256], ["Y", 0.0505, 0.1362, 0.7685], ["Sc", 0.295, 0.738, 0.8163], ["O", 0.9973, 0.9362, 0.8449], ["N", 0.4703, 0.9995, 0.6287], ["O", 0.887, 0.4916, 0.7289], ["O", 0.4587, 0.4946, 0.9615], ["Sc", 0.1462, 0.9283, 0.8185], ["Sc", 0.9798, 0.2774, 0.8314], ["Sc", 0.9788, 0.111, 0.9345], ["Y", 0.2539, 0.8395, 0.6506], ["Sc", 0.1691, 0.503, 0.6528], ["O", 0.0158, 0.0238, 0.6238], ["Sc", 0.9984, 0.6535, 0.6947], ["Sc", 0.3129, 0.5407, 0.7691], ["N", 0.8342, 0.9698, 0.6715], ["Y", 0.1679, 0.0113, 0.7021], ["O", 0.1533, 0.1406, 0.9131], ["O", 0.2736, 0.4731, 0.9146], ["O", 0.6872, 0.1667, 0.9144], ["O", 0.5283, 0.504, 0.8383], ["N", 0.0202, 0.4777, 0.8454]]}, "definitions": "The barrier for holes is the channel's valence edge less the insulator's, and that for electrons is the insulator's conduction edge less the channel's. By our own rule, the glass's valence edge passes over one filled level for every 20 anions, which in oxides usually puts it 0.2 to 0.7 eV under the highest, and with nitrogen can put it further. Its conduction edge passes over up to as many empty levels that are spread over fewer than ten atoms.", "run_times": ["r²SCAN and HSE06 on the channel's crystal (4 atoms): 11 s on 16 vCPUs (Intel Xeon).", "melt, quench and vibrations of the glass with PET-MAD, 6 runs (104 atoms): 1,626 to 2,167 s each on 4 vCPUs (AMD EPYC).", "r²SCAN relaxation of the glass in the DFT code, 6 runs (104 atoms): 159 to 746 s each on 16 vCPUs (Intel Xeon).", "levels of the glass in the DFT code, once with HSE06 and twice with dielectric-dependent PBE0, 6 runs (104 atoms): 358 to 598 s each on 16 vCPUs (Intel Xeon).", "melt and quench of the insulator on the channel with PET-MAD, 10 runs (291 atoms): 619 to 1,644 s each on 16 vCPUs (AMD EPYC, Intel Xeon).", "r²SCAN relaxation of the stack in the DFT code, 10 runs (381 atoms): 455 to 1,761 s each on 16 vCPUs (Intel Xeon)."]}